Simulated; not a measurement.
{"molecule": "NH2", "what": "The cross section and rate for the ionisation of amino radical by electrons, with its polarisability, in the gas", "formula": "H2N", "about": "Each species is calculated as one molecule in vacuum, in its lowest form found. Molecules are chosen to fill series, and some have never been made.", "series": ["The ions of MH2, in the gas", "The ions of NHX, in the gas", "The ions of NX2, in the gas", "The ions of NHₙ, in the gas", "The ions of NH₂₋ₙFₙ, in the gas", "The ions of NH₂₋ₙClₙ, in the gas", "The ions of NH₂₋ₙBrₙ, in the gas"], "method": {"structure": "The lowest form found of the neutral, a doublet, from starts that the learned potential OrbMol-v2 proposed. It was relaxed in ωB97X-D3(BJ), in PySCF.", "cross_section": "The binary-encounter-Bethe (BEB) model of Kim and Rudd (Phys. Rev. A 50, 3954), a formula with no fitted constant, on the binding and kinetic energies of Hartree–Fock orbitals from PySCF 2.15.1. Those are in def2-TZVP. The level with the largest share (100%) of the orbital that ωB97X-D3(BJ)'s ion lacks is moved to ωB97M-V's vertical ionisation energy, as is any that lies above that, and the others keep Hartree–Fock's energies, which are often too deep. The rates depend strongly on those levels, so they're rougher than the peak. It's the total over all the ions that a collision gives, but leaves out excitation followed by autoionisation. Orbitals of like energies are listed together.", "on_G₀W₀'s_levels": "The same sum, on ωB97X-D3(BJ)'s orbitals in that basis, with their binding energies from PySCF's G₀W₀ (density-fitted, by analytic continuation), and with no level moved. Each estimates a band of the photoelectron spectrum, without spin–orbit coupling, though beyond about 20 eV a real band often breaks up into satellites. Levels that DFT puts deeper than 40 eV only keep DFT's energies, and are marked so. A level's make-up is Löwdin's, in the free atoms' orbitals. Each spin has levels of its own, which only roughly stand for the ion's multiplets.", "dipole_and_polarisability": "ωB97M-V without its VV10 term, in PySCF, with all electrons in x2c-TZVPPall and diffuse functions. The polarisability is the electronic part alone, from the dipole in small static fields."}, "checks_against_measurements": ["On 13 measured peak cross sections of main-group molecules (etchants, CO2 and halides of Si, Ga, Ge and Sn), BEB on Hartree–Fock's levels is off by a mean of 1.54 Å² (20.6%), and it misses the limits that were set beforehand (20% in values, 50% in their differences, and 85% of those with the right sign). Its mean signed error is -9.8%, and its largest is 3.71 Å². Its differences between related molecules are 38% off, and 10 of the 11 that are clearly not zero have the right sign. On those 13, BEB on G₀W₀'s levels is off by 22.7%, and misses the limits too. On 7 more (alcohols, oxides of nitrogen and C2H2), which are too few to judge, the two are off by 12.5% and 20.6%, or 16.1% and 19.5% with a rough value for SiMe4.", "The rates, and the cross sections away from the peak, aren't checked.", "On 240 measured photoelectron bands up to 20 eV, of 50 small closed-shell molecules with no metal (matched in order), G₀W₀ is off by a mean of 0.24 eV (1.6%) and at most 1.0 eV, which passes the limit of 3% that was set beforehand. On 58 measured first bands of closed shells, many with heavy atoms, G₀W₀ is off by a mean of 0.15 eV (1.3%) and at most 0.5 eV, which passes the limit of 3% that was set beforehand. Radicals' aren't checked.", "On 16 measured polarisabilities (of hydrides, halides, three metallocenes and OsO4), ωB97M-V is off by a mean of 0.31 Å³ (3.6%), which passes the limit of 6% that was set beforehand, as do its trends. It had no case like this one, so this counts as unchecked."], "vertical_ionisation_energy_eV": {"ωB97M-V": 12.07, "PBE0-D3(BJ)": 12.02, "r²SCAN-D4": 11.99, "B2GP-PLYP-D3(BJ)": 12.01, "CCSD(T)": 12.04}, "Hartree–Fock_orbitals_[binding_eV,kinetic_eV,electrons]": [[12.6, 43.1, 1, "moved to the ionisation energy"], [13.9, 45.7, 2], [16.9, 34.8, 1], [17.6, 36.8, 1], [28.3, 47.8, 1], [31.6, 52.9, 1], [423.9, 602.1, 2]], "BEB_cross_section_Å²": {"15 eV": 0.16, "20 eV": 0.653, "30 eV": 1.46, "50 eV": 2.23, "70 eV": 2.46, "100 eV": 2.46, "200 eV": 2.03, "500 eV": 1.23, "1000 eV": 0.751}, "its_peak": {"eV": 84, "Å²": 2.49}, "BEB_rate_coefficient_for_Maxwellian_electrons_m³_per_s": {"kT = 2 eV": {"value": 2.2e-17, "with_the_methods'_highest_and_lowest_ionisation_energies": [2.2e-17, 2.2e-17]}, "kT = 3 eV": {"value": 2.6e-16, "with_the_methods'_highest_and_lowest_ionisation_energies": [2.6e-16, 2.6e-16]}, "kT = 5 eV": {"value": 2.2e-15, "with_the_methods'_highest_and_lowest_ionisation_energies": [2.2e-15, 2.3e-15]}, "kT = 10 eV": {"value": 1.4e-14, "with_the_methods'_highest_and_lowest_ionisation_energies": [1.4e-14, 1.4e-14]}}, "on_G₀W₀'s_levels": {"G₀W₀_levels_[binding_eV,kinetic_eV,electrons,make-up]": [[12.1, 44.4, 1, "79% N 2p"], [12.6, 47.1, 1, "99% N 2p"], [13.0, 45.4, 1, "80% N 2p"], [16.7, 36.1, 1, "62% N 2p, 35% H 1s"], [17.2, 37.3, 1, "64% N 2p, 33% H 1s"], [26.5, 49.7, 1, "61% N 2s, 33% H 1s"], [28.1, 52.6, 1, "65% N 2s, 30% H 1s"], [392.7, 601.5, 2, "100% N 1s", "DFT's"]], "BEB_cross_section_Å²": {"15 eV": 0.236, "20 eV": 0.776, "30 eV": 1.63, "50 eV": 2.43, "70 eV": 2.65, "100 eV": 2.64, "200 eV": 2.17, "500 eV": 1.3, "1000 eV": 0.796}, "its_peak": {"eV": 82, "Å²": 2.68}, "BEB_rate_coefficient_for_Maxwellian_electrons_m³_per_s": {"kT = 2 eV": 2.9e-17, "kT = 3 eV": 3.3e-16, "kT = 5 eV": 2.6e-15, "kT = 10 eV": 1.6e-14}, "agreement": "Its first level, at 12.10 eV, is within 1% of ωB97M-V's vertical ionisation energy. Its peak is 8% above that on Hartree–Fock's levels, and its rate at kT = 3 eV is 26% above theirs."}, "in_ωB97M-V": {"dipole_moment_D": 1.8, "mean_polarisability_Å³": 1.8}, "atoms_in_ωB97X-D3(BJ)_Å": "N 0.000 0.000 0.000; H -0.772 -0.419 -0.534; H -0.393 0.891 0.328", "run_times": ["ωB97X-D3(BJ) relaxations of a neutral species, with its vibrations, and its single points in four functionals and with spin–orbit coupling, and its ions at that structure, its Hartree–Fock orbitals and its dipole in small fields, in PySCF (3 atoms): 36 s on 4 vCPUs (AMD EPYC).", "ωB97X-D3(BJ) single points of a neutral and its cation, with the neutral's Hartree–Fock orbitals and G0W0 levels, in PySCF (3 atoms): 7 s on 4 vCPUs (AMD EPYC)."]}